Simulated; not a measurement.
{"material": "amorphous Sn₇₅Zr₁₁In₉Zn₅ oxide", "nominal_atomic_percent": {"In": 3.1, "O": 65.58, "Sn": 25.82, "Zn": 1.72, "Zr": 3.79}, "how_its_cells_were_made": "The learned potential PET-MAD-S 1.6 cooled 6 melts of about 100 atoms (starting temperature 3300 to 4000 K) at 72 to 260 K/ps, with its pressure corrected to DFT's, to 45% of their starting temperature, and then to 300 K in a few ps. VASP, in r²SCAN+rVV10 without spin, then relaxed each glass's atoms and volume at 0 K. Springs kept the hot anions from pairing. So fast a quench leaves more disorder than a real glass has, and the composition may really crystallise or unmix.", "cells": 6, "density": {"method": "The volume that VASP's r²SCAN+rVV10 gave after the learned potential's quench.", "known_error": "It was 4% from the measured density (root mean square) in 45 oxide glasses and dense films.", "g_per_cm3": 6.39}, "thermal_conductivity": {"method": "Calculated by the harmonic theory of Allen and Feldman, in r²SCAN+rVV10 without spin, by our plane-wave PAW DFT code. That relaxed each cell's atoms again at its volume, to 0.003 eV/Å, and found its force constants by perturbation theory, at 500 eV and Γ. They were interpolated to 4×4×4 wavevectors, with the long-ranged forces of the Born charges. A mode's diffusivity sums its couplings to the others by the heat flux, and we gave that sum's delta function a Gaussian's standard deviation of 1.1 meV, which is four spacings of the lower half of the modes. The modes have Bose–Einstein statistics, and the structure is frozen at every temperature. Anharmonicity, the long free paths of sound waves, any electrons' heat and a film's interfaces are left out.", "known_error": "It usually reads low, and it failed its check on films. For about 55 bulk oxide glasses at room temperature, it gave a median 0.8 of the measured value, and 0.65 to 1.1 for eight in ten. About a quarter of those were measured as diffusivities, which we multiplied by our own heat capacities. For 19 oxide and nitride films the median was 0.8 too, but that range was 0.5 to 1.6, and it predicted the changes between one laboratory's films no better than assuming none. In–Zn and In–Ga–Zn oxides read 0.45 to 0.75, and no oxide of Hf or Zr could be checked. Other temperatures are nearly unchecked, and the cold values can be much lower still, as Si₃N₄'s was at 100 K.", "numerical_tests": "In tests on three to fourteen oxide cells each, other k-points, a higher cutoff or HSE06 moved the value at 300 K by under 2%. Twice the atoms moved Al₂O₃'s by 2%, and SiO₂'s by −1 ± 8%. VASP's force constants, with our own sum, agreed within 3% in two cells.", "cautions": ["Some of these results are doubtful; see the notes after them."], "at_300_k_w_per_m_k": 0.833, "its_standard_error_over_the_cells": 0.01, "by_cell_at_300_k_w_per_m_k": {"1": 0.852, "2": 0.794, "3": 0.809, "4": 0.822, "5": 0.839, "6": 0.881}, "thermal_diffusivity_at_300_k_mm2_per_s": 0.34, "by_temperature_w_per_m_k": {"100 K": 0.439, "150 K": 0.593, "200 K": 0.702, "250 K": 0.779, "300 K": 0.833, "400 K": 0.9, "500 K": 0.936, "600 K": 0.958}, "notes_on_the_results": {"cautions": ["In cell 3, some interpolated modes away from Γ are imaginary, and are left out."]}}, "minimum_thermal_conductivity": {"method": "Cahill and Pohl's formula, for comparison, with the speeds of sound from Voigt's averages of VASP's r²SCAN+rVV10 elastic constants. For those a learned potential proposed how the ions follow a strain.", "known_error": "For about 75 oxides and nitrides, the value at 300 K was a median 1.0 times the measured one, and 0.7 to 1.6 for eight in ten. Such cells' Young's moduli average about a fifth under the measured ones, so the speeds are probably a tenth low.", "longitudinal_and_transverse_speeds_km_per_s": [5.44, 2.82], "at_300_k_w_per_m_k": 0.99, "at_high_temperature_w_per_m_k": 1.1}, "thermodynamics": {"method": "Our harmonic sums over the same r²SCAN+rVV10 modes of our DFT code, at constant volume.", "known_error": "They weren't checked against measurements. They leave out anharmonicity, expansion, the glass transition and the configurational entropy.", "heat_capacity_j_per_g_k": {"100 K": 0.158, "150 K": 0.238, "200 K": 0.301, "250 K": 0.349, "300 K": 0.383, "400 K": 0.427, "500 K": 0.452, "600 K": 0.467}, "vibrational_entropy_at_300_k_j_per_k_and_mole_of_atoms": 19.7, "zero_point_energy_mev_per_atom": 67.9}, "vibrations": {"method": "Our sums over the same harmonic r²SCAN+rVV10 modes and Allen–Feldman diffusivities of our DFT code, with the cells pooled. A participation ratio is 1 where all atoms share a mode's energy equally.", "known_error": "They weren't checked against measurements. In four cells of various glasses, VASP's wavenumbers agreed within about 5 cm⁻¹ (root mean square). So small a cell describes the lowest band poorly, and overstates a localised mode's participation ratio.", "columns": ["per cent of the modes", "their mean diffusivity in mm²/s", "per cent of the conductivity at 300 K", "their mean participation ratio at Γ", "per cent of the infrared intensity at Γ, by the Born charges of every cell"], "by_wavenumber_per_cm": {"0 to 50": [1.3, 1.081, 5.4, 0.18, 0.1], "50 to 100": [6.8, 0.543, 14.2, 0.26, 0.9], "100 to 150": [10.1, 0.449, 17.1, 0.31, 1.6], "150 to 200": [9.6, 0.417, 14.7, 0.37, 4.1], "200 to 250": [9.3, 0.341, 11.2, 0.4, 6.4], "250 to 300": [8.3, 0.269, 7.6, 0.38, 8.2], "300 to 350": [6.7, 0.226, 4.8, 0.35, 9.1], "350 to 400": [5.6, 0.222, 3.7, 0.29, 10.5], "400 to 450": [6.5, 0.241, 4.4, 0.28, 12.1], "450 to 500": [6.7, 0.264, 4.5, 0.28, 12.4], "500 to 550": [6.2, 0.261, 3.8, 0.28, 11.2], "550 to 600": [5.4, 0.269, 3.1, 0.26, 8.4], "600 to 650": [5.3, 0.243, 2.5, 0.23, 5.7], "650 to 700": [4.7, 0.212, 1.7, 0.2, 3.8], "700 to 750": [4.0, 0.158, 1.0, 0.14, 3.0], "750 to 800": [2.6, 0.065, 0.2, 0.06, 1.6], "800 to 850": [0.7, 0.025, 0.0, 0.03, 0.6], "850 to 900": [0.1, 0.016, 0.0, 0.02, 0.1]}}, "dielectric_response": {"method": "Perturbation theory in r²SCAN+rVV10 by our DFT code, on a shifted 2×2×2 mesh, with the ions' part from the harmonic modes at Γ. One soft mode can dominate that part in a cell, so these are medians over every cell.", "known_error": "These weren't themselves checked against measurements. In 356 oxide cells both constants were a median 2% above those of a method in VASP, whose static constant erred by about 25% against measured oxides. That one was 1.6 to 1.8 times too high for five of nine films with much La or Zr, and only 0.4 to 0.6 of the four highest measured constants, those of Nb₂O₅, SrTa₂O₆, LaLuO₃ and a bismuth borate.", "electronic_dielectric_constant": 4.27, "static_dielectric_constant": 15.0, "mean_born_charges_e": {"In": 3.45, "O": -2.13, "Sn": 4.12, "Zn": 2.27, "Zr": 5.07}}, "notes_on_the_results": {"remarks": ["1 of the 6 melts showed Bragg peaks at first, and ended amorphous only when cooled again, faster."]}, "run_times": ["r²SCAN+rVV10 relaxation, perturbation theory with a field and Allen–Feldman sums in our DFT code, 6 runs (99 to 102 atoms): 414 to 695 s each on 16 vCPUs (AMD EPYC)."]}